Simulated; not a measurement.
{"formula": "NiPtZnAl", "space_group": "F-43m", "property": "plasma frequency and Fermi velocity", "method": {"name": "r²SCAN", "program": "The DFT code and BoltzTraP2 26.3.1", "known_error": "In our tests on 28 metals, its plasma frequencies missed the measured ones by 13% in the median and were mostly too high, most of all in the magnets Fe and FeSn, at 1.7 and 2.6 times the measured."}, "notes": ["BoltzTraP2 interpolated the bands from 145 irreducible k-points. The sums over the Fermi surface are at 300 K, without spin–orbit coupling. The plasma frequency is Drude's, unscreened. All electrons are taken to have one mean free path λ, which isn't calculated. Correlations that make electrons heavier are left out."], "structure": {"cell": {"a": 5.936}, "sites": [["Ni", "4a", 0, 0, 0], ["Pt", "4b", 0.5, 0.5, 0.5], ["Zn", "4c", 0.25, 0.25, 0.25], ["Al", "4d", 0.75, 0.75, 0.75]], "relaxed_in": "r²SCAN", "starting_structure": "a calculated one from the Alexandria database"}, "values": {"plasma_frequency_eV": 7.27, "rms_fermi_velocity_1e5_m_per_s": 7.69, "resistivity_times_mean_free_path_1e-16_ohm_m2": 7.44}, "ground_state": {"method": "r²SCAN", "program": "dft", "energy_above_hull_meV_per_atom": 31, "magnetic_order": "none"}, "notes_on_the_results": {"notes": ["On their own k-mesh, these sums have 0.45 states per eV and atom at the Fermi level."]}, "run_times": {"this_property": ["r²SCAN single point with band energies, 3 runs (4 atoms, 1,024 k-points): from 8 s (bands at 56 k-points) to 12 s (bands at 320 k-points) on 4 vCPUs (AMD EPYC), summing to 29 s.", "BoltzTraP2, band interpolation and Boltzmann transport, 2 runs (4 atoms, 3 bands): 10 s (56 irreducible k-points) and 10 s (145 irreducible k-points) on 4 vCPUs (AMD EPYC).", "Together these used 3.3 vCPU-minutes."]}}